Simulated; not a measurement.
{"formula": "Gd", "space_group": "Fm-3m", "property": "relaxed structure and formation energy", "method": {"name": "r²SCAN", "program": "dft", "known_error": "On elements in our tests, it missed measured volumes by 1.5% on average. Its competing phases and elements may have used any of our builds. Put on one zero, their energies agreed within 0.13 meV per atom in nine of ten, but about one magnetic run in fifty ended in another state."}, "notes": ["A learned potential took the relaxation's first steps, and DFT finished it. No distortion of lower symmetry was looked for, except any that an order of spins or orbitals brings, so the crystal may be unstable against one.", "The hull is built from a list of measured and predicted phases of these elements, in the same method. Most of those were relaxed by a learned potential and then loosely by DFT, which in a few left the potential's cell as it was.", "The states at the Fermi level are averaged over about 0.1 eV.", "r²SCAN can choose the wrong magnetic order in a metal."], "caution": "Some of these results are doubtful; see the notes after them.", "values": {"formation_energy_eV_per_atom": 0.064, "energy_above_hull_meV_per_atom": 64, "cohesive_energy_eV_per_atom": 3.96, "band_gap_eV": 0.0, "states_at_fermi_level_per_eV_per_atom": 0.96, "unenhanced_sommerfeld_coefficient_mJ_per_K2_per_mol_of_atoms": 2.26, "density_g_per_cm3": 7.5, "volume_Å3_per_atom": 34.83, "magnetic_order": "antiferromagnetic", "kind_of_order_is_decided_in_this_method": true, "net_moment_μB_per_formula_unit": 0.0, "dimensions_of_bonding": 3, "is_polar": false, "nearest_neighbours_Å": {"Gd–Gd": 3.67}, "neighbours": {"Gd": "12 Gd at 3.67 Å [cuboctahedron]"}}, "measured": ["Measured on Gd (α, P63/mmc): Sommerfeld coefficient 4.48 mJ/(K²·mol of atoms).", "Measured on Gd (α, P63/mmc): band gap 0 eV (a metal, no gap).", "Measured on Gd (phase not stated): band gap 0 eV (metallic, no gap).", "Measured on Gd (P63/mmc): cohesive energy 4.14 eV per atom (0 K).", "Measured on Gd (P63/mmc): cohesive energy 397.5 kJ/mol (atomisation enthalpy).", "Measured on Gd (P63/mmc): cohesive energy 95 kcal/mol.", "Measured on Gd (P63/mmc): density 7.87 g/cm³ (298 K, X-ray density).", "Measured on Gd (P63/mmc): density 7.898 g/cm³ (given as specific gravity).", "Measured on Gd (P63/mmc): density 7.901 g/cm³ (298 K).", "Measured on Gd (P63/mmc): saturation moment per atom 7.6 μB (from low-temperature saturation magnetisation).", "Measured on Gd (phase not stated): saturation moment per atom 7.63 μB (observed saturation moment).", "Measured on Gd (P63/mmc): volume 33.10 Å³/atom (diffraction).", "Measured on Gd (P63/mmc): volume 33.05 Å³/atom (106 K, diffraction)."], "structure": {"cell": {"a": 5.184}, "sites": [["Gd", "4a", 0, 0, 0]], "relaxed_in": "r²SCAN", "before_relaxation": {"source": "a calculated one from the Materials Project", "space_group": "Fm-3m", "cell": {"a": 5.172}, "sites": [["Gd", "4a", 0, 0, 0]]}}, "notes_on_the_results": {"notes": ["The formation energy is relative to ferromagnetic hcp Gd.", "Another structure of this formula, a measured one (COD 9010991) in space group P6_3/mmc, lies 64 meV per atom below the crystal. That structure has a formation energy of 0.000 eV per atom and 33.9 Å³ per atom, and is listed with 2 atoms in its primitive cell. On its own mesh of k-points, that structure's gap is zero in r²SCAN.", "In its magnetic order, a distortion strains the crystal by up to 0.5% and shifts atoms by up to 0.08 Å, which is averaged out in the structure that is given."]}, "run_times": {"relaxation_and_ground_state": ["The learned potential PET-OMat, first guess at the structure, which DFT may not use (1 atom): 9 s on 4 vCPUs (AMD EPYC).", "r²SCAN single point, 7 runs (spin-polarised): from 5 s (1 atom, 7×7×7 k-mesh) to 16 s (4 atoms, 432 k-points, light settings) on 4 vCPUs (AMD EPYC), summing to 62 s.", "r²SCAN relaxation, 4 runs (spin-polarised): from 10 s (1 atom, 14×14×14 k-mesh, 5 steps) to 21 s (1 atom, 20×20×20 k-mesh, 4 steps) on 4 vCPUs (AMD EPYC), summing to 65 s.", "r²SCAN relaxation, 3 runs (spin-polarised): from 13 s (4 atoms, 338 k-points, 7 steps) to 33 s (4 atoms, 2,000 k-points, 5 steps) on 16 vCPUs (AMD EPYC), summing to 61 s.", "r²SCAN single point with band energies (4 atoms, 2,000 k-points, bands at 160 k-points, spin-polarised): 19 s on 16 vCPUs (AMD EPYC).", "Together these used 30 vCPU-minutes."]}}